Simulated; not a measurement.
{"formula": "Sc2TeO6", "space_group": "P4_2/mnm", "property": "point defect", "of": {"defect": "Te on Sc's site"}, "method": {"name": "r²SCAN supercell at one k-point, searched from several starting structures in PBEsol, relaxed in VASP, given its energies by single points in our DFT code, corrected for its size, and set against HSE06's band edges", "program": "VASP 6.6.1 for the supercells' structures, with our DFT code for their energies, our DFT code for the band edges and the permittivity, and pydefect 0.10.1 for the correction", "known_error": "This sort of defect wasn't checked systematically, but donors' levels deeper than 0.1 eV were 0.4 eV from measured ones on average, and anion vacancies' 0.6 eV; formation energies were 0.5 eV off for Schottky and Frenkel pairs, nearly all in halides, and a like calculation of neutral oxygen vacancies was 0.8 eV off. All those tests but the oxygen vacancies' had VASP's energies for the supercells, and not our DFT code's. The cells weren't relaxed again in our DFT code, which would usually change the energies only slightly. A capture's relaxation and emission peak are more sensitive to that."}, "notes": ["Charges from +3 to +1 were calculated, in a supercell of 72 atoms whose images lie 9.5 Å apart. There, at one mean-value k-point, away from Γ, VASP relaxed eleven defect structures with PBEsol, and then, with r²SCAN, the best at each charge that the defect held. A relaxation stops, often at its first step in the second functional, once it is predicted to gain under 4 meV more in the first or 8 meV in the second, and that gain is counted. One that runs out of steps may have up to 50 meV left. The size correction (after Kumagai and Oba) uses a static permittivity of 14.7 to 15.6 by axis.", "The remaining notes are on the crystal's structure and ground state.", "The gap in r²SCAN is typically 20 to 30% too narrow, by our tests."], "caution": "Some of these results are doubtful; see the notes after them.", "values": {"host_band_gap_eV": 4.35, "stable_charges": [3, 1], "further_charges_may_be_stable": true, "transition_levels": [{"charges": "+3/+1", "above_valence_band_eV": 1.8, "below_conduction_band_eV": 2.55}], "formation_energy_with_fermi_level_at_valence_band_top_eV": {"+3": -4.61, "+2": -2.56, "+1": -1.01}, "formation_energy_with_fermi_level_in_mid_gap_eV": 1.17, "growth_for_these_energies": {"favours_the_defect": "most", "chemical_potentials_from_elements_at_0_K_eV": {"Te": -0.99, "Sc": -8.29}, "in_equilibrium_with": ["O₂ gas at 1000 K and 1 bar", "solid Sc₂Te₅O₁₃ from the Materials Project"]}, "opposite_growth": {"chemical_potentials_from_elements_at_0_K_eV": {"Te": -1.31, "Sc": -8.13}, "in_equilibrium_with": ["O₂ gas at 1000 K and 1 bar", "solid Sc₆TeO₁₂ (structure by analogy)"], "adds_to_formation_energy_eV": 0.49}, "capture_of_a_carrier": {"charge_before": 3, "captures": "electron", "zero_phonon_line_eV": 2.3, "relaxation_energy_eV": 0.97, "mean_phonon_energy_meV": 63, "huang_rhys_factor": 15.4, "classical_barrier_to_nonradiative_capture_eV": 0.46, "emission_peak_if_radiative_eV": 1.34, "emission_width_at_300_K_eV": 0.63}}, "structure": {"cell": {"a": 4.739, "c": 9.46}, "sites": [["Sc", "4e", 0, 0, 0.3351], ["Te", "2a", 0, 0, 0], ["O", "4f", 0.2889, 0.2889, 0], ["O", "8j", 0.3117, 0.3117, 0.3463]], "relaxed_in": "r²SCAN", "starting_structure": "a calculated one from the Alexandria database"}, "ground_state": {"method": "r²SCAN", "program": "our DFT code", "energy_above_hull_meV_per_atom": 11, "magnetic_order": "none"}, "notes_on_the_results": {"notes": ["Aligned by the mean electrostatic potential, HSE06's valence-band top lies 0.79 eV below r²SCAN's, and its conduction-band bottom 0.48 eV above r²SCAN's, whose gap is 3.08 eV with the supercell's settings. These values leave out spin–orbit coupling, which hardly changes the ground state's gap. Unless it is said below, a deep level stays put while those edges move, so its depth changes by that edge's shift.", "The formation energies and levels are from single points in our DFT code with r²SCAN, at the same k-point, on the structures that VASP relaxed: the perfect cell's and the defect's at charges of +3, +2 and +1. The elements' energies are our DFT code's too, as the chemical potentials are. The structures, the spins, the orbitals that decide which states count, the band masses and the relaxation that follows a capture are VASP's. So are r²SCAN's own gap and band edges above, and the energy by which the perfect crystal traps a carrier, which therefore compares only roughly with the energies here.", "The level (+3/+1) takes more than one electron at once (negative U), and there the charge +2 lies 0.24 eV higher. It isn't known whether the defect can turn negative.", "At a charge of +3, it has 6 O at 1.93 to 1.96 Å, where Sc had 6 O at 2.09 to 2.13 Å. At a charge of +1, it has 6 O at 2.12 to 2.18 Å, where Sc had 6 O at 2.09 to 2.13 Å.", "At a charge of +3 the defect can capture an electron from the conduction-band bottom, which frees 2.30 eV. The atoms then move, by 1.4 amu^½ Å in mass-weighted distance, and give 0.97 eV to phonons, so the emission peaks at 1.34 eV. Of that relaxation, 0.23 eV is the correction for the cell's size, mostly for the ions' polarisation beyond it. The motion and its forces are only those within the cell. By the forces that set off that motion, the phonons' mean energy is 63 meV, and so the Huang–Rhys factor is 15. That makes the band 0.58 eV wide at half its height in the cold, and 0.63 eV at 300 K. The two states' parabolas cross 0.46 eV up, which is the classical barrier to capture without light. Any error in HSE06's gap passes into these energies. This capture is at the level (+3/+2), 2.04 eV above the valence-band top and 2.30 eV below the conduction-band bottom. That isn't among the levels above, since the state at a charge of +2 misses being stable by 0.24 eV where it comes nearest. In that state, with one unpaired electron and 82% of the atoms' spin on one Te and six O, it has 6 O at 2.03 to 2.08 Å, where Sc had 6 O at 2.09 to 2.13 Å. Stiff modes rule the phonons' mean energy, so the Huang–Rhys factor is a lower bound. The electron is taken from its band's edge, though by this method it first traps itself in this crystal, by 0.73 eV, which would lower the zero-phonon line by as much. In our tests in GaN, this method's emission peaks were 0.15 to 0.9 eV too low.", "These further numbers aren't settled. With a calculated band mass of 1.7 free-electron masses, a hydrogen-like model would bind the electron at a charge of 0 by roughly 0.097 eV.", "No charge more negative than +1 was calculated. The defect may rearrange again to take more carriers, so which of those are stable isn't known.", "These numbers aren't settled, and are only for information. With the Fermi level at the valence-band top, the formation energy came out at 3.24 eV or less at a charge of 0. A bound isn't a run's energy, but that of the next charge with a weakly bound carrier added.", "O₂ is taken as no richer than at 1000 K and 1 bar, and all else is at 0 K. With the Fermi level less than 1.54 eV above the valence-band top its energy is below zero, so it would form until it had pushed the Fermi level back.", "The size correction reaches 1.5 eV, so the energy at a charge of +3 is less sure. Only the nearest neighbours are listed, so longer bonds may be left out. HSE06 often makes so wide a gap too narrow, by a few tenths of an eV or, in the widest, by over 2 eV, so levels may lie further from one edge or both than is given, and one just inside the true gap may be missed. The edges' error also passes into the formation energies of charged states, and of those with a shallow or localised carrier.", "The remaining notes are on the crystal's structure and ground state.", "The crystal lies 11 meV per atom above another structure of this formula, one from the Materials Project in space group P321."]}, "run_times": {"this_property": ["Our DFT code, r²SCAN single point (18 atoms, 75 k-points): 12 s on 4 vCPUs (Intel Xeon).", "Our DFT code, HSE06 single point with band energies (18 atoms, 32 k-points, bands at 1 k-point): 21 s on 16 vCPUs (AMD EPYC).", "Our DFT code, r²SCAN single point with band energies (18 atoms, 108 k-points, bands at 4 k-points): 21 s on 4 vCPUs (Intel Xeon).", "Our DFT code, r²SCAN DFPT Γ-point phonons, permittivity and Born charges with their ground state (18 atoms, 75 k-points, further k-points of its own for the field's response): 21 s on 16 vCPUs (AMD EPYC).", "pydefect, finite-size charge corrections, 16 runs: 2 to 3 s each on 4 vCPUs (AMD EPYC), summing to 35 s.", "Our DFT code, r²SCAN single point, 4 runs (72 atoms, 1 k-point): from 24 s (charged cell) to 48 s on 4 vCPUs (Intel Xeon), summing to 2.4 min.", "Its runs, timed or not, include those on the perfect crystal, and any on an element, but not those behind its hull of competing phases."]}}